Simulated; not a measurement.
{"material": "amorphous SiO₂/largely crystalline HfO₂ with an oxide layer of 75% Te and 25% Ga", "family": "dipole layers between amorphous silica and largely crystalline hafnia", "design": {"dopant": "Ga", "codopant": "Te", "share": 75}, "added_cations_1e14_per_cm2": {"Ga": 1.81, "Te": 5.44}, "method": "Learned potentials made this structure. NEP89 quenched the two films, and PET-MAD relaxed them, and then, with every mass set to 25 u, melted the middle of the stack at 5000 K, held it at 3200 K for 4.5 ps, cooled it to 1400 K in 9 ps and then to 100 K, and relaxed it. r²SCAN at 500 eV (PAW, Γ point, dipole correction) then relaxed it for up to 12 steps, towards 0.12 eV/Å. Atoms tagged 0 stayed where the potentials put them, and those tagged 2 moved as one body. The undoped stacks' and crystalline oxides' values were calculated beforehand in the DFT code, with the same PAW files. A threshold shift is the vacuum step of a blank, which is the same stack with a layer of HfO₂, less this stack's.", "check_against_measurements": "This method missed its check: for six elements, differences between mean shifts were 0.32 V off, where 0.25 was allowed and predicting no change gives 0.44. That supports a large change's direction, and not its size. The other quantities are unchecked. No measured shift was compared for Ga. No measured shift was compared for Te.", "limits": "There is no silicon channel, gate metal or fixed charge, and the layer was put at the interface by hand. The potentials have no explicit long-range electrostatics. PET-MAD's energies favour large dipoles more than r²SCAN's do, so it probably exaggerates differences between layers. The slab's free faces can set its gap. The melt's height is fixed by an assumed volume for each oxide, which the added thickness mostly repeats.", "note": "This is one small glass. Its step scatters from glass to glass by 0.6 to 1.2 V, depending on the layer, so only the mean of many is a prediction. A state's shares are as the DFT code divides it among the atoms, and another division would give other shares.", "zero_of_the_shifts": "The blank only adds HfO₂ to HfO₂, which should shift nothing, yet its vacuum step lies 0.26 ± 0.05 V from that of the stack with no layer, for an unknown cause. So the zero of these shifts is unsure by about that much, and those from the blank were mostly more negative than the measured ones.", "threshold_shift_of_all_cells_V": {"mean": -0.64, "standard_error": 0.068, "cells": 127, "mean_from_the_stack_with_no_layer": -0.374}, "r2SCAN": {"vacuum_step_hafnia_less_silica_eV": -0.735, "slab_gap_eV": 2.999, "highest_filled_state_shares": {"O": 0.79, "Si": 0.0, "Hf": 0.04, "Ga": 0.0, "Te": 0.17}, "lowest_empty_state_shares": {"O": 0.42, "Si": 0.01, "Hf": 0.05, "Ga": 0.0, "Te": 0.53}, "threshold_shift_V": -1.094, "largest_force_left_eV_per_angstrom": 0.103, "dopants": {"Ga": {"effective_coordination_number": 3.96, "oxygen_bond_angstrom": 1.861, "share_of_its_oxygens_on_Si": 0.29, "share_of_its_oxygens_on_Hf": 0.57}, "Te": {"effective_coordination_number": 3.3, "oxygen_bond_angstrom": 1.922, "share_of_its_oxygens_on_Si": 0.2, "share_of_its_oxygens_on_Hf": 0.65}}, "Si_O_Si_bridges": 44, "oxygens_on_one_Si": 8, "O_O_bonds": 0}, "structure_from_the_learned_potentials": {"cell_angstrom": [10.5, 10.5, 30.0], "elements": "O O Si O O Si O O O O Si Si O Si O O Si Si Si O Si O O O Si Si O O O O Si Si O O O O Si O O O O O Si O Si Si O Si O O O O Si O O O O O O O O Si O Si Si Si O O Si O O O O O Hf O O O O O O Hf Hf Hf Hf O Hf Hf O O O O O O O Hf O Hf O O O O O O Hf O Hf Hf O O Hf O Hf O O O O O Hf Hf Hf O O Hf O O O Hf O O O Hf Hf O O Hf O O O O Hf Hf O O Ga O Te O O Te O Te O O Te O O O Te O O Te O O O O Ga", "tags": "10011100110111100111001010010100011010000001010000110001011001111111010121122121211112211111222221211221122211222122111111112222111221221211222211111111111111111111111", "positions_angstrom": [[8.339, 2.918, 12.316], [4.109, 6.675, 7.528], [1.584, 4.051, 8.052], [7.918, 9.549, 10.052], [6.763, 4.773, 11.422], [1.053, 4.431, 11.101], [2.352, 7.379, 5.775], [8.678, 5.124, 7.669], [2.894, 1.991, 10.189], [8.743, 3.143, 9.713], [1.629, 8.667, 6.496], [7.452, 4.168, 12.77], [9.706, 8.492, 11.663], [1.515, 9.032, 9.591], [6.424, 0.58, 12.866], [1.655, 8.47, 8.122], [7.398, 9.168, 8.585], [2.223, 7.794, 14.293], [9.386, 9.806, 10.688], [0.235, 5.786, 11.5], [3.836, 0.393, 6.354], [2.869, 3.189, 7.584], [4.278, 5.083, 13.531], [0.127, 3.354, 7.888], [4.586, 6.496, 12.878], [7.943, 5.652, 6.305], [7.91, 9.407, 5.485], [1.527, 7.84, 10.667], [6.96, 10.434, 7.665], [2.045, 9.295, 14.864], [5.672, 6.67, 7.948], [6.789, 10.482, 6.044], [5.194, 10.15, 5.804], [0.112, 9.838, 9.637], [2.767, 9.949, 9.935], [5.534, 3.272, 6.71], [0.467, 7.386, 11.789], [0.074, 8.82, 6.008], [6.182, 8.06, 8.644], [6.534, 6.389, 6.617], [7.602, 4.289, 5.432], [2.514, 9.981, 6.102], [3.943, 3.288, 6.354], [2.408, 4.068, 11.926], [9.007, 8.393, 6.211], [5.001, 0.826, 12.117], [3.984, 0.674, 7.959], [2.973, 6.073, 6.522], [8.116, 2.613, 7.335], [3.692, 1.853, 5.6], [0.205, 3.09, 11.351], [1.606, 4.52, 9.596], [9.042, 3.619, 8.183], [3.614, 4.779, 5.7], [7.008, 1.477, 5.399], [3.51, 7.605, 13.316], [8.846, 6.849, 5.658], [6.697, 6.057, 20.173], [6.533, 3.682, 13.949], [8.65, 8.45, 7.809], [5.913, 5.393, 8.916], [3.677, 0.704, 9.553], [9.335, 0.825, 11.255], [9.257, 2.448, 11.099], [3.498, 3.115, 11.209], [5.515, 5.164, 10.48], [8.414, 5.388, 13.344], [4.526, 3.919, 10.3], [7.038, 2.917, 6.169], [5.013, 0.578, 10.508], [1.665, 5.462, 7.274], [1.464, 8.869, 17.669], [0.379, 5.984, 24.594], [9.438, 9.509, 17.186], [2.678, 4.506, 20.53], [8.019, 7.725, 22.585], [5.299, 0.73, 22.78], [9.457, 7.731, 19.173], [8.063, 2.474, 24.54], [3.885, 9.441, 21.037], [0.374, 2.484, 24.599], [5.375, 9.422, 18.509], [2.83, 7.637, 20.401], [8.697, 7.553, 17.128], [4.686, 3.474, 14.624], [0.372, 9.487, 24.601], [6.771, 4.225, 24.167], [7.754, 7.748, 20.415], [9.168, 9.552, 20.908], [6.586, 9.391, 20.456], [7.498, 6.648, 15.721], [9.116, 5.939, 20.987], [8.019, 4.223, 22.582], [8.063, 9.47, 24.546], [5.298, 4.23, 22.777], [1.521, 7.735, 24.172], [0.049, 0.732, 22.783], [2.664, 0.453, 20.523], [2.769, 7.741, 22.585], [3.651, 2.473, 20.876], [6.366, 0.818, 18.783], [8.019, 0.722, 22.587], [5.298, 7.733, 22.779], [9.177, 2.503, 20.789], [5.117, 2.285, 19.348], [0.046, 7.735, 22.785], [4.183, 2.481, 23.066], [6.77, 7.726, 24.17], [2.753, 2.944, 14.902], [1.023, 3.587, 17.132], [1.519, 0.735, 24.175], [8.068, 5.969, 24.54], [9.434, 2.479, 23.069], [6.392, 3.88, 18.622], [5.622, 2.478, 24.594], [2.815, 9.486, 24.545], [4.935, 4.387, 16.376], [0.891, 3.83, 19.835], [7.672, 4.337, 20.442], [10.396, 9.69, 19.163], [0.019, 5.8, 19.443], [1.552, 0.923, 16.631], [3.875, 0.656, 18.973], [7.67, 0.646, 20.445], [2.77, 4.233, 22.581], [2.82, 5.985, 24.535], [2.817, 2.488, 24.543], [9.436, 5.979, 23.068], [7.808, 9.862, 15.032], [10.282, 6.323, 17.352], [3.985, 5.973, 20.957], [9.432, 9.482, 23.072], [6.768, 0.725, 24.172], [6.006, 7.109, 13.438], [5.626, 5.979, 24.591], [4.187, 5.982, 23.063], [1.371, 6.075, 20.982], [0.048, 4.23, 22.783], [9.026, 4.419, 18.951], [1.457, 9.215, 20.367], [1.524, 4.232, 24.17], [4.182, 9.482, 23.07], [5.621, 9.478, 24.598], [2.769, 0.739, 22.588], [2.585, 9.874, 16.545], [9.724, 7.974, 15.251], [5.528, 10.316, 14.531], [4.092, 10.388, 13.104], [4.42, 9.7, 16.693], [7.848, 7.119, 13.929], [5.2, 1.51, 15.205], [10.166, 2.533, 19.029], [2.295, 6.766, 15.543], [0.921, 1.067, 19.612], [1.117, 2.507, 15.652], [4.743, 6.389, 11.239], [2.02, 6.324, 18.748], [8.997, 0.673, 18.962], [5.191, 5.244, 18.009], [6.54, 2.479, 20.757], [3.899, 4.069, 18.855], [9.654, 9.866, 15.313], [7.037, 8.138, 18.206], [4.387, 2.36, 12.377], [0.962, 7.494, 13.294], [4.165, 7.973, 18.944], [1.513, 7.054, 17.13]]}, "structure_after_r2SCAN": {"cell_angstrom": [10.5, 10.5, 30.0], "elements": "O O Si O O Si O O O O Si Si O Si O O Si Si Si O Si O O O Si Si O O O O Si Si O O O O Si O O O O O Si O Si Si O Si O O O O Si O O O O O O O O Si O Si Si Si O O Si O O O O O Hf O O O O O O Hf Hf Hf Hf O Hf Hf O O O O O O O Hf O Hf O O O O O O Hf O Hf Hf O O Hf O Hf O O O O O Hf Hf Hf O O Hf O O O Hf O O O Hf Hf O O Hf O O O O Hf Hf O O Ga O Te O O Te O Te O O Te O O O Te O O Te O O O O Ga", "tags": "10011100110111100111001010010100011010000001010000110001011001111111010121122121211112211111222221211221122211222122111111112222111221221211222211111111111111111111111", "positions_angstrom": [[8.427, 2.997, 12.328], [4.109, 6.675, 7.528], [1.584, 4.051, 8.052], [7.927, 9.561, 10.04], [6.796, 4.802, 11.41], [1.09, 4.414, 11.092], [2.352, 7.379, 5.775], [8.678, 5.124, 7.669], [2.929, 1.98, 10.194], [8.749, 3.149, 9.713], [1.629, 8.667, 6.496], [7.506, 4.234, 12.765], [9.702, 8.476, 11.634], [1.516, 9.027, 9.596], [6.461, 0.558, 12.849], [1.655, 8.47, 8.122], [7.398, 9.168, 8.585], [2.171, 7.768, 14.302], [9.391, 9.812, 10.691], [0.252, 5.758, 11.479], [3.836, 0.393, 6.354], [2.869, 3.189, 7.584], [4.327, 5.07, 13.522], [0.127, 3.354, 7.888], [4.571, 6.498, 12.872], [7.943, 5.652, 6.305], [7.91, 9.407, 5.485], [1.524, 7.829, 10.665], [6.96, 10.434, 7.665], [1.999, 9.273, 14.855], [5.672, 6.67, 7.948], [6.789, 10.482, 6.044], [5.194, 10.15, 5.804], [0.123, 9.854, 9.649], [2.773, 9.938, 9.933], [5.534, 3.272, 6.71], [0.456, 7.365, 11.775], [0.074, 8.82, 6.008], [6.182, 8.06, 8.644], [6.534, 6.389, 6.617], [7.602, 4.289, 5.432], [2.514, 9.981, 6.102], [3.943, 3.288, 6.354], [2.438, 4.051, 11.926], [9.007, 8.393, 6.211], [5.024, 0.797, 12.129], [3.984, 0.674, 7.959], [2.973, 6.073, 6.522], [8.116, 2.613, 7.335], [3.692, 1.853, 5.6], [0.261, 3.05, 11.293], [1.646, 4.52, 9.59], [9.042, 3.619, 8.183], [3.614, 4.779, 5.7], [7.008, 1.477, 5.399], [3.461, 7.563, 13.327], [8.846, 6.849, 5.658], [6.562, 6.064, 20.207], [6.602, 3.736, 13.952], [8.65, 8.45, 7.809], [5.913, 5.393, 8.916], [3.695, 0.684, 9.561], [9.321, 0.833, 11.262], [9.284, 2.458, 11.096], [3.536, 3.095, 11.224], [5.527, 5.165, 10.487], [8.43, 5.497, 13.311], [4.567, 3.897, 10.317], [7.038, 2.917, 6.169], [5.021, 0.534, 10.519], [1.665, 5.462, 7.274], [1.365, 8.883, 17.64], [0.22, 5.984, 24.613], [9.34, 9.538, 17.208], [2.544, 4.501, 20.542], [7.86, 7.725, 22.604], [5.14, 0.73, 22.799], [9.33, 7.738, 19.175], [7.905, 2.473, 24.558], [3.749, 9.442, 21.05], [0.215, 2.484, 24.618], [5.266, 9.424, 18.523], [2.711, 7.638, 20.405], [8.605, 7.583, 17.116], [4.757, 3.484, 14.648], [0.213, 9.487, 24.619], [6.612, 4.225, 24.186], [7.632, 7.746, 20.429], [9.035, 9.547, 20.926], [6.462, 9.388, 20.459], [7.432, 6.715, 15.664], [8.981, 5.951, 20.998], [7.86, 4.222, 22.6], [7.905, 9.47, 24.564], [5.14, 4.23, 22.796], [1.362, 7.735, 24.19], [-0.11, 0.732, 22.802], [2.546, 0.456, 20.537], [2.61, 7.741, 22.603], [3.519, 2.472, 20.885], [6.258, 0.83, 18.802], [7.86, 0.722, 22.606], [5.14, 7.733, 22.798], [9.049, 2.516, 20.78], [4.998, 2.286, 19.369], [-0.112, 7.734, 22.803], [4.024, 2.48, 23.085], [6.611, 7.725, 24.189], [2.859, 2.864, 14.915], [1.197, 3.673, 17.131], [1.36, 0.735, 24.193], [7.91, 5.969, 24.559], [9.276, 2.479, 23.087], [6.272, 3.907, 18.673], [5.464, 2.478, 24.613], [2.656, 9.486, 24.563], [4.948, 4.409, 16.396], [0.757, 3.833, 19.848], [7.548, 4.345, 20.458], [10.271, 9.683, 19.196], [-0.107, 5.807, 19.452], [1.482, 0.947, 16.585], [3.766, 0.649, 18.993], [7.536, 0.648, 20.461], [2.611, 4.233, 22.6], [2.661, 5.985, 24.554], [2.658, 2.488, 24.562], [9.278, 5.979, 23.087], [7.849, 9.997, 15.026], [10.177, 6.336, 17.358], [3.841, 5.966, 20.968], [9.274, 9.482, 23.09], [6.609, 0.725, 24.19], [5.988, 7.164, 13.38], [5.467, 5.978, 24.61], [4.028, 5.982, 23.081], [1.236, 6.068, 20.99], [-0.11, 4.23, 22.802], [8.902, 4.422, 18.974], [1.338, 9.215, 20.353], [1.365, 4.232, 24.188], [4.023, 9.482, 23.088], [5.462, 9.478, 24.616], [2.611, 0.739, 22.606], [2.518, 9.888, 16.534], [9.67, 8.036, 15.265], [5.601, 10.338, 14.54], [4.128, 10.393, 13.155], [4.353, 9.733, 16.692], [7.81, 7.199, 13.896], [5.359, 1.539, 15.201], [10.049, 2.523, 19.04], [2.213, 6.741, 15.551], [0.795, 1.07, 19.634], [1.186, 2.601, 15.673], [4.726, 6.377, 11.23], [1.907, 6.348, 18.769], [8.889, 0.695, 19.002], [5.07, 5.252, 18.047], [6.405, 2.477, 20.786], [3.781, 4.074, 18.852], [9.671, 9.919, 15.361], [6.932, 8.133, 18.196], [4.432, 2.341, 12.381], [0.916, 7.47, 13.29], [4.055, 7.98, 18.95], [1.42, 7.058, 17.135]]}, "run_times": ["melt and quench of 2 cells with the learned potential PET-MAD, 64 runs (167 atoms): 2,304 to 5,700 s each on 4 vCPUs (AMD EPYC, Intel Xeon).", "r²SCAN relaxation, 128 runs (167 atoms): 124 to 1,288 s each on 16 vCPUs (AMD EPYC, Intel Xeon).", "HSE06 single point, 3 runs (167 atoms): 437 to 602 s each on 16 vCPUs (AMD EPYC)."]}